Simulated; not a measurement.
{"formula": "Rh5Pd", "space_group": "Cmmm", "property": "orbital make-up of the electronic states", "method": {"name": "r²SCAN, with Löwdin's projections of the states", "program": "our DFT code", "known_error": "In our tests on 61 crystals, our DFT code and VASP agreed within 0.05 eV on a centre and 1 point on a share nine times in ten, but another choice of orbitals often changes a share by 10 to 60% of itself, and typically moves a centre by 0.1 eV, or by 0.3 for an early metal's d and 0.7 for a metal's p."}, "notes": ["Our DFT code projects the states on free atoms' orbitals, made orthogonal by Löwdin's method, and our own script averages over energy, so counts and shares are approximate.", "A shell's centre is the mean energy of the middle 80% of its filled states, over all its element's atoms, and its marks are the means around their 10% and 90% points. Its count includes its share of the bonds, so a formally empty shell has one too.", "Energies are from the Fermi level, and states are counted down to −12 eV. A shell may have gaps between its marks, so its centre is a mean and needn't be a level. Weight in a distant band can pull a mark far out, and the centre too.", "Densities of states are of both spins, and are converged to about 5%, except beside narrow peaks and in dips. Those at the Fermi level are averaged over about 0.1 eV, so beside a steep edge they take in its tail.", "The rest of the states lies in shells that aren't named, such as most elements' outer s, or in no orbital, as between the atoms. Most metals' empty p shells aren't projected on, so their neighbours' counts and shares take in part of that weight."], "structure": {"cell": {"a": 3.814, "b": 11.47, "c": 3.817}, "sites": [["Rh", "2a", 0, 0, 0], ["Rh", "4i", 0, 0.3314, 0], ["Rh", "4j", 0, 0.1704, 0.5], ["Pd", "2c", 0.5, 0, 0.5]], "relaxed_in": "r²SCAN", "starting_structure": "a calculated one from the Alexandria database"}, "values": {"filled_shells": {"Rh 4d": {"electrons_per_atom": 8.1, "centre_eV": -3.02, "lower_mark_eV": -5.5, "upper_mark_eV": -0.7}, "Pd 4d": {"electrons_per_atom": 9.1, "centre_eV": -3.59, "lower_mark_eV": -5.5, "upper_mark_eV": -1.2}}, "states_at_the_fermi_level_per_eV_per_atom": 1.45, "mean_states_per_eV_per_atom_in_ranges_from_the_fermi_level": {"−1.5 to 0 eV": 1.29, "−0.3 to 0 eV": 1.26, "0 to 0.3 eV": 1.8, "0 to 1.5 eV": 0.97}, "shares_at_the_fermi_level_percent": {"Rh 4d": 86, "Pd 4d": 10, "the rest": 4}, "states_at_the_fermi_level_per_eV_per_atom_of_its_element": {"Rh 4d": 1.51, "Pd 4d": 0.85}}, "ground_state": {"method": "r²SCAN", "program": "our DFT code", "energy_above_hull_meV_per_atom": 57, "magnetic_order": "none"}, "notes_on_the_results": {"notes": ["Within 1.5 eV of the Fermi level the density of states, per eV and atom and averaged over about 0.1 eV, is highest (1.99) at +0.25 eV. Within 1.5 eV of the Fermi level it is lowest (0.19) at +1.45 eV."]}, "run_times": {"this_property": ["Our DFT code, r²SCAN single point with density of states (6 atoms, 900 k-points, 5,508-point k-mesh for the density of states): 13 s on 16 vCPUs (AMD EPYC)."]}}